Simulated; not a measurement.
{"formula": "Mg5Au4Sn", "space_group": "P4/mmm", "property": "optical response and colour of a metal", "method": {"name": "r²SCAN", "program": "dft", "known_error": "In our tests on 21 metals, its reflectance near 633 nm missed the measured one by 4 percentage points in the median, but by 19 to 28 in copper, TiN and AuAl₂, and in an earlier test by 38 in VN."}, "notes": ["The spectrum is that of independent particles, without local fields or spin–orbit coupling. The free electrons' damping isn't calculated, but taken as 0.1 eV. The transitions between bands are smeared by 0.1 eV, and their lifetimes, which would smooth peaks and dips, are left out.", "A reflectance is a flat surface's at normal incidence, and the colour is that of its mirror reflection in daylight. They and ε are means over polarisations. The film is free-standing and has that mean ε, and the sunlight is AM1.5G. The sphere is far smaller than the wavelength, and a value for a range is a mean over photon energy.", "r²SCAN puts the filled d bands of Au too high, so any transitions from them begin too low, in a true metal by some tenths of an eV.", "The lowest plasmon is taken as the first energy at which ε₁ rises through zero with an ε₂ under 2, or under 5 if that zero is sharp. The strongest peak of energy loss can lie far higher. Over 8 eV ε₁ often grazes zero, so the plasmon can be many eV wide, and another zero could have counted. Its energy hasn't been tested against measurement."], "structure": {"cell": {"a": 3.289, "c": 17.306}, "sites": [["Mg", "1a", 0, 0, 0], ["Mg", "2g", 0, 0, 0.1866], ["Mg", "2g", 0, 0, 0.3724], ["Au", "2h", 0.5, 0.5, 0.0936], ["Au", "2h", 0.5, 0.5, 0.2808], ["Sn", "1d", 0.5, 0.5, 0.5]], "relaxed_in": "r²SCAN", "starting_structure": "a calculated one from the Alexandria database"}, "values": {"unscreened_plasma_energy_of_free_electrons_eV": 8.15, "least_unscreened_plasma_energy_over_polarisations_eV": 6.97, "polarisation_of_plasmon_and_onset": "across c", "lowest_plasmon_eV": 9.26, "interband_onset_eV": null, "reflectance_percent": {"450 nm": 81, "550 nm": 85, "633 nm": 86, "650 nm": 87}, "permittivity_at_633_nm": {"ε1": -26, "ε2": 11}, "interband_ε2": {"0.5 eV": 119, "0.75 eV": 59, "1 eV": 34, "1.25 eV": 28, "1.5 eV": 22, "2 eV": 10, "3 eV": 4.6, "5 eV": 2.7}, "plasmonic_quality_−ε1/ε2_at_633_nm": 2.3, "colour_CIELAB": {"L*": 94, "a*": -1, "b*": 3, "C*": 3}, "sunlight_absorbed_by_an_opaque_piece_percent": 13, "daylight_through_a_10_nm_film_percent": 25, "width_of_hyperbolic_range_eV": 0.0, "absorption_of_a_small_sphere_in_water_um2_per_um3": {"400 to 700 nm": 10, "700 to 1350 nm": 1.4}, "mean_interband_ε2_from_800_to_2500_nm": 49}, "ground_state": {"method": "r²SCAN", "program": "dft", "energy_above_hull_meV_per_atom": 37, "magnetic_order": "none"}, "notes_on_the_results": {"notes": ["The free electrons' plasma energy is 8.15 eV (8.7 across c and 7.0 along c). The plasmon is given for light polarised across c, where the crystal conducts best. With the transitions between bands, the lowest plasmon lies at 9.26 eV, where that polarisation's ε₁ rises through zero and ε₂, with the free electrons' part, is 1.6.", "Up to 8 eV, the mean ε₂ of the transitions between bands has local peaks of 126 at 0.6 eV and 3.6 at 5.9 eV. For light polarised across c, the ε₂ of the transitions between bands is already over 1 at 0.3 eV, the lowest energy that is looked at, so no onset is given. A clear window, in which it stays under 1 just above the plasmon, is looked for only where the plasmon lies under 5 eV.", "At 633 nm, depending on the polarisation, it reflects 88% across c and 82% along c, a contrast of 6 points.", "Between 0.5 and 5 eV, a small sphere of it in water absorbs with its most prominent peak at 4.55 eV, where its cross-section for each volume is 228 μm² per μm³ and ε is −3.4 + 2.0i for the polarisation that absorbs most. The sphere's plasmon needs ε₁ near −3.5 and a small ε₂.", "From 5.70 eV to 5.85 eV, ε₁ is negative for one polarisation and positive for another. But to count as hyperbolic it has to be larger in size than ε₂ in both, and no such range is 0.05 eV wide. Within that stretch it comes nearest at 5.80 eV, where ε is −1.7 + 2.9i across c and 0.20 + 4.2i along c."]}, "run_times": {"this_property": ["r²SCAN single point with independent-particle optics (10 atoms, 507 k-points, 128 bands, k·p interpolation between the k-points): 1.9 min on 4 vCPUs (AMD EPYC)."]}}